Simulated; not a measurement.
{"formula": "Ba3HfSn2O9", "space_group": "P-3m1", "property": "dielectric response", "method": {"name": "r²SCAN perturbation theory, at 0 K", "program": "dft", "known_error": "In our tests against measurements, in r²SCAN, electronic permittivities under 5, in transition metals' compounds, were typically 10% off (4 crystals), and static ones from 20 to 40 were 16% off (20, mostly measured at room temperature)."}, "notes": ["The indices and the reflectance, at normal incidence, hold well below the gap and above the vibrations, and the polarisability is by Clausius and Mossotti's relation. A single permittivity is a mean over directions, and the single index and the reflectance follow from the mean electronic permittivity. The principal indices are listed lowest first, and the birefringence is their spread.", "Tensors have x along a and y in the plane of a and b, and a Born tensor is that of the atom at its site's listed position, with a row for each direction of the field. An element's sites are numbered in the structure's order.", "The listed frequencies are harmonic, at Γ and transverse, with each degenerate set given once. Stability away from Γ wasn't calculated.", "The values leave out spin–orbit coupling.", "The remaining notes are on the crystal's structure and ground state.", "The gap in r²SCAN is typically 20 to 30% too narrow, by our tests."], "values": {"static_permittivity": 20.9, "electronic_permittivity": 4.24, "ionic_permittivity": 16.7, "refractive_index": 2.06, "principal_refractive_indices": [2.057, 2.058, 2.058], "birefringence": 0.001, "reflectance_below_the_gap": 0.12, "electronic_polarisability_Å3_per_formula_unit": 26.5, "static_permittivity_tensor": [[21.0, 0, 0], [0, 21.0, 0], [0, 0, 20.7]], "electronic_permittivity_tensor": [[4.24, 0, 0], [0, 4.24, 0], [0, 0, 4.23]], "born_charges_e": [{"site": "Ba1", "mean": 2.74, "tensor": [[2.7, 0, 0], [0, 2.7, 0], [0, 0, 2.83]]}, {"site": "Ba2", "mean": 2.74, "tensor": [[2.76, 0, 0], [0, 2.76, 0], [0, 0, 2.7]]}, {"site": "Hf", "mean": 5.49}, {"site": "Sn", "mean": 4.53}, {"site": "O1", "mean": -2.41, "tensor": [[-1.98, 0, 0], [0, -2.83, -0.55], [0, -0.6, -2.41]]}, {"site": "O2", "mean": -2.59, "tensor": [[-2.9, 0.53, -0.77], [0.53, -2.29, 0.44], [-0.75, 0.43, -2.59]]}], "infrared_active_frequencies_cm-1": [99, 103, 124, 125, 146, 212, 221, 241, 259, 260, 337, 381, 489, 592, 594, 738], "permittivity_that_each_adds": [0.02, 0.02, 3.26, 1.87, 0.81, 0.87, 1.98, 0.03, 4.33, 2.36, 0.02, 0.01, 0.06, 0.36, 0.68, 0.0], "other_optical_frequencies_cm-1": [102, 106, 139, 158, 160, 239, 244, 264, 359, 404, 584, 783], "highest_polar_longitudinal_frequency_cm-1": 739}, "structure": {"cell": {"a": 5.862, "c": 7.181}, "sites": [["Ba", "1a", 0, 0, 0], ["Ba", "2d", "1/3", "2/3", 0.3303], ["Hf", "1b", 0, 0, 0.5], ["Sn", "2d", "1/3", "2/3", 0.833], ["O", "3e", 0.5, 0, 0], ["O", "6i", 0.1671, 0.8329, 0.6673]], "relaxed_in": "r²SCAN", "starting_structure": "a calculated one from the Alexandria database"}, "ground_state": {"method": "r²SCAN", "program": "dft", "energy_above_hull_meV_per_atom": 0, "magnetic_order": "none"}, "notes_on_the_results": {"notes": ["Of the 16.7 that the ions add to the mean permittivity, 4.33 comes from the vibration at 259 cm⁻¹ (kinetic energy 56% O and 42% Sn), 3.26 from that at 124 cm⁻¹ (57% Ba, 15% Hf, 14% O and 13% Sn) and 2.36 from that at 260 cm⁻¹ (60% O and 39% Sn). The polar vibrations' mean frequency, weighted by what each adds and taken over inverse squares, is 177 cm⁻¹.", "The lowest optical vibration's kinetic energy is 88% Ba and 10% Hf, and the highest one's 98% O.", "The structure's symmetry forbids piezoelectricity."]}, "run_times": {"this_property": ["r²SCAN DFPT Γ-point phonons, permittivity and Born charges with their ground state (15 atoms, 4×4×4 k-mesh, further k-points of its own for the field's response): 38 s on 16 vCPUs (AMD EPYC)."]}}